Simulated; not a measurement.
{"series": "Capture at the levels of Mg_Al–Y_Al in α-Al₂O₃", "what_changes": "the charge", "about": "These values are gathered from the members' own records, and the series may have further members that aren't given here. A pair of members is compared in the methods that have both. The methods disagree on it if two put it in opposite orders, each by more than any stated margin, and it's otherwise too close to tell if one is within that margin. Signs are counted likewise. A percentage is null where the mean size is within the margin. Agreement between methods doesn't show that they're right.", "quantities": [{"quantity": "the level above the valence band, in eV", "methods_and_checks": ["DFT, in supercells of 120 to 224 sites, with the screened hybrid HSE06, r²SCAN with 1/ε∞ of exact exchange (DD-r²SCAN), the middle-range hybrid HISS and plain r²SCAN. Each has its own band edges and its own curves, along the line between the two charges' minima. A small v is a vacancy. HSE06's levels passed their lab check, missing 55 measured ones, mostly in Si, Ge and GaN, by 0.13 eV on average (10% of the gap), while HISS's and r²SCAN's failed it. HSE06's differences within a host missed by 0.14 eV, nearly their own mean size, its only three in oxides were about 0.4 eV too shallow, and no gate oxide or silicon nitride was checked."], "members": [{"member": "(+2/+1)", "note": "Its own record has further notes. It's outside the gap in r²SCAN.", "HSE06": 0.13, "DD-r²SCAN": 1.21, "HISS": 0.67, "r²SCAN": -0.39}, {"member": "(+1/0)", "note": "It's outside the gap in r²SCAN.", "HSE06": 0.41, "DD-r²SCAN": 1.47, "HISS": 0.93}, {"member": "(0/-1)", "note": "Its own record has further notes.", "HSE06": 1.11, "DD-r²SCAN": 2.09, "HISS": 1.55, "r²SCAN": 0.53}]}, {"quantity": "the mean of the two charges' relaxation energies, in eV", "methods_and_checks": ["DFT, in supercells of 120 to 224 sites, with the screened hybrid HSE06, r²SCAN with 1/ε∞ of exact exchange (DD-r²SCAN), the middle-range hybrid HISS and plain r²SCAN. Each has its own band edges and its own curves, along the line between the two charges' minima. A small v is a vacancy. These missed their lab check: 20 in HSE06, mostly in GaN, were too large by 0.17 eV on average (53% of their mean), as an offset and not a factor, though changes within a host were good to 28%."], "members": [{"member": "(+2/+1)", "note": "Its own record has further notes. HSE06's, DD-r²SCAN's and HISS's rest on an extended curve.", "HSE06": 1.42, "DD-r²SCAN": 1.78, "HISS": 1.77, "r²SCAN": 0.44}, {"member": "(+1/0)", "note": "HSE06's, DD-r²SCAN's, HISS's and r²SCAN's rest on an extended curve.", "HSE06": 1.49, "DD-r²SCAN": 1.77, "HISS": 1.76, "r²SCAN": 0.44}, {"member": "(0/-1)", "note": "Its own record has further notes. HSE06's and r²SCAN's rest on an extended curve.", "HSE06": 1.37, "DD-r²SCAN": 1.61, "HISS": 1.6, "r²SCAN": 0.99}], "agreement": {"margin": 0.03, "all methods": {"on_each_member's_sign": {"agree": 3, "disagree": 0}, "on_each_pair's_order": {"agree": 0}}, "DD-r²SCAN against HSE06": {"on_each_member's_sign": {"agree": 3, "disagree": 0}, "on_each_pair's_order": {"disagree": 0}, "mean_difference": 0.293, "mean_absolute_difference_as_percent_of_the_mean_size": 20.6, "mean_absolute_difference_in_changes_between_members_as_percent_of_their_mean_size": 100.0}, "HISS against HSE06": {"on_each_member's_sign": {"agree": 3, "disagree": 0}, "on_each_pair's_order": {"disagree": 0}, "mean_difference": 0.283, "mean_absolute_difference_as_percent_of_the_mean_size": 19.9, "mean_absolute_difference_in_changes_between_members_as_percent_of_their_mean_size": 100.0}, "r²SCAN against HSE06": {"on_each_member's_sign": {"agree": 3, "disagree": 0}, "on_each_pair's_order": {"agree": 0}, "mean_difference": -0.803, "mean_absolute_difference_as_percent_of_the_mean_size": 56.3, "mean_absolute_difference_in_changes_between_members_as_percent_of_their_mean_size": 558.3}}}, {"quantity": "the classical barrier to capturing a hole, in eV, where the level is in the gap and the curves give one under 2.5", "methods_and_checks": ["DFT, in supercells of 120 to 224 sites, with the screened hybrid HSE06, r²SCAN with 1/ε∞ of exact exchange (DD-r²SCAN), the middle-range hybrid HISS and plain r²SCAN. Each has its own band edges and its own curves, along the line between the two charges' minima. A small v is a vacancy. These missed their lab check: half of 16 in HSE06 were 0.12 to 2.3 eV where the measured activation energy is under 0.09, so a high one doesn't show that the real capture is slow."], "members": [{"member": "(+2/+1)", "note": "Its own record has further notes. HSE06's and DD-r²SCAN's rest on an extended curve.", "DD-r²SCAN": 0.04}, {"member": "(+1/0)", "note": "HSE06's, DD-r²SCAN's and HISS's rest on an extended curve.", "DD-r²SCAN": 0.01, "HISS": 0.09}, {"member": "(0/-1)", "note": "Its own record has further notes. HSE06's, DD-r²SCAN's, HISS's and r²SCAN's rest on an extended curve.", "HSE06": 0.0, "HISS": 0.0, "r²SCAN": 0.03}]}]}